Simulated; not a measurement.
{"formula": "Mg3Pd4As", "space_group": "R-3m", "property": "plasma frequency and Fermi velocity", "method": {"name": "r²SCAN", "program": "The DFT code and BoltzTraP2 26.3.1", "known_error": "In our tests on 28 metals, its plasma frequencies missed the measured ones by 13% in the median and were mostly too high, most of all in the magnets Fe and FeSn, at 1.7 and 2.6 times the measured."}, "notes": ["BoltzTraP2 interpolated the bands from 1248 irreducible k-points. The sums over the Fermi surface are at 300 K, without spin–orbit coupling. The plasma frequency is Drude's, unscreened. All electrons are taken to have one mean free path λ, which isn't calculated. Correlations that make electrons heavier are left out."], "structure": {"cell": {"a": 4.461, "c": 21.737}, "sites": [["Mg", "3a", 0, 0, 0], ["Mg", "6c", 0, 0, 0.2514], ["Pd", "6c", 0, 0, 0.1265], ["Pd", "6c", 0, 0, 0.3768], ["As", "3b", 0, 0, 0.5]], "relaxed_in": "r²SCAN", "starting_structure": "a calculated one from the Alexandria database"}, "values": {"plasma_frequency_eV": 4.6, "rms_fermi_velocity_1e5_m_per_s": 6.58, "resistivity_times_mean_free_path_1e-16_ohm_m2": 16.3, "lowest_plasma_frequency_eV": 3.65, "highest_plasma_frequency_eV": 5.01, "resistivity_times_mean_free_path_along_best_axis_1e-16_ohm_m2": 14.4, "resistivity_times_mean_free_path_along_worst_axis_1e-16_ohm_m2": 22.6}, "ground_state": {"method": "r²SCAN", "program": "dft", "energy_above_hull_meV_per_atom": 50, "magnetic_order": "none"}, "notes_on_the_results": {"notes": ["The plasma frequency is 5.01 eV in the ab plane and 3.65 along c, with a root mean square of 4.60. On their own k-mesh, these sums have 0.29 states per eV and atom at the Fermi level.", "The resistivity times λ is 14.4 × 10⁻¹⁶ Ω m² in the ab plane and 22.6 along c, with a harmonic mean of 16.3."]}, "run_times": {"this_property": ["r²SCAN single point with band energies, 2 runs (8 atoms, 392 k-points): 13 s (bands at 88 k-points) and 18 s (bands at 169 k-points) on 4 vCPUs (AMD EPYC).", "r²SCAN single point with band energies, 5 runs (8 atoms, 392 k-points): from 9 s (bands at 320 k-points) to 20 s (bands at 1,248 k-points) on 16 vCPUs (AMD EPYC), summing to 64 s.", "BoltzTraP2, band interpolation and Boltzmann transport, 4 runs (8 atoms, 5 bands): from 9 s (88 irreducible k-points) to 14 s (1,248 irreducible k-points) on 4 vCPUs (AMD EPYC), summing to 43 s.", "Together these used 22 vCPU-minutes."]}}